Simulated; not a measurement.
{"formula": "CuMg2InSe4", "space_group": "Cm", "property": "refractive index and optical absorption", "method": {"name": "r²SCAN+rVV10 by independent particles, moved to HSE06's gap, without excitons, local fields, phonons or spin–orbit coupling", "program": "dft", "known_error": "In our tests on 54 crystals with direct gaps over 1.2 eV, it missed the refractive index measured below the gap by 3% on average, while Abbe numbers were about a quarter too high, and absorption near the edge was often only half the measured."}, "notes": ["The onsets share the error of HSE06's gap. In our tests on 80 compounds of Cu or Ag, HSE06 missed the measured gap by 0.35 eV on average, and was usually too narrow.", "The remaining notes are on the crystal's structure and ground state.", "r²SCAN+rVV10 puts Cu's and Ag's filled d levels too high, so such a compound's gap is typically 0.6 to 1.1 eV too narrow, and can close."], "caution": "Some of these results are doubtful; see the notes after them.", "values": {"refractive_index_at_long_wavelengths": 2.53, "electronic_permittivity": 6.38, "refractive_index_at_589_nm": 2.51, "refractive_index_at_589_nm_by_polarisation": {"along b": 2.4, "perpendicular to the bc plane": 2.45, "along c": 2.7}, "birefringence_at_long_wavelengths": 0.249, "birefringence_at_589_nm": 0.304, "abbe_number": null, "onset_of_direct_absorption_at_1_per_μm_eV": 1.06, "onset_above_band_gap_eV": 0.03, "onset_of_direct_absorption_at_10_per_μm_eV": 3.01, "direct_absorption_at_589_nm_per_μm": 7.3, "efficiency_of_an_ideal_solar_cell_0.5_μm_thick_by_direct_absorption_percent": 30.5}, "structure": {"cell": {"a": 15.263, "b": 4.158, "c": 7.186, "beta": 118.16}, "sites": [["Cu", "2a", 0, 0, 0], ["Mg", "2a", 0.247, 0, 0.587], ["Mg", "2a", 0.743, 0, 0.0988], ["In", "2a", 0.4896, 0, 0.5177], ["Se", "2a", 0.1809, 0, 0.194], ["Se", "2a", 0.4372, 0, 0.809], ["Se", "2a", 0.6842, 0, 0.6994], ["Se", "2a", 0.9367, 0, 0.2609]], "relaxed_in": "r²SCAN+rVV10", "starting_structure": "a calculated one, made by putting other elements into a structure from the Materials Project or the Crystallography Open Database and relaxing it with the learned potential PET-OMat"}, "ground_state": {"method": "r²SCAN+rVV10", "program": "dft", "energy_above_hull_meV_per_atom": 45, "magnetic_order": "none"}, "notes_on_the_results": {"notes": ["Every transition is moved up by 0.79 eV, which makes the least direct gap 1.03 eV, as in HSE06. That is also its band gap.", "The transition across r²SCAN+rVV10's least direct gap, at Γ, is weak: its Kane energy 2|p|²/m is 0.77 eV, as a mean over polarisations. The first transition at that point whose mean Kane energy is 1 eV or more lies 0.31 eV higher.", "Some polarisation reaches 1 per μm at 1.03 eV, and at 1.32 eV all of them do, a spread of 0.29 eV. The first polarisation lies along b and the last along a, 90° apart.", "Up to 8 eV, the mean ε₂, smoothed, has peaks of 1.6 at 1.7 eV and 8.7 at 7.3 eV.", "Light of 589 nm lies above the direct gap, so the index there is the real part of a complex one, which we haven't tested and which can change fast with the wavelength. The mean index doesn't rise from 656 nm to 486, where it is 2.53 and 2.53, so it has no Abbe number.", "Sunlight (AM1.5G) offers 46.5 mA/cm² above the band gap of 1.03 eV, of which a film 500 nm thick on a mirror, with no reflection at its front, absorbs 44.7. With only the radiative loss of a perfect absorber with that gap, a film's efficiency would be 30.5%. That is as uncertain as the absorption near the edge.", "The shift exceeds the gap that it corrects, so the strength of the absorption near the edge is uncertain."]}, "run_times": {"this_property": ["HSE06 single point (8 atoms, 80 k-points): 23 s on 16 vCPUs (AMD EPYC).", "r²SCAN+rVV10 single point with independent-particle optics, 2 runs (8 atoms, 160 k-points): 54 s (1 k-point for the optics, 11 empty bands) and 11 min (38 empty bands) on 4 vCPUs (AMD EPYC).", "Together these used 54 vCPU-minutes."]}}